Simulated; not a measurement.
{"material": "I4/mcm W₅Si₃(110) on P6₃/mmc Ti₂AlN(0001)", "family": "joints between two conductors", "design": {"substrate": "Ti2AlN", "film": "W5Si3", "fit": 1}, "method": "One abrupt interface between two stoichiometric slabs in vacuum, at 0 K, with the film strained to the substrate. Indices are on the axes of each space group's standard setting. Each crystal was relaxed beforehand in r²SCAN+rVV10 in VASP. The learned potential PET-MAD ranked its faces and endings, and with D3 chose the arrangement, and but for magnetic metals and some other magnets set the film's thinning and inner displacements and each slab's far face, which DFT holds as they are. r²SCAN+rVV10 in our DFT code (PAW, 480 eV, dipole correction) relaxed up to 6 Å on each side of the interface, and the same atoms of each slab alone, for up to three pairs of endings. The values are those of the pair with the highest work of separation less the cost of its two cuts, which is the potential's less what the bare slabs gain in DFT.", "check_against_measurements": {"summary": "The works were compared with published values for 30 pairs. The 6 pairs of solid elements, whose values rest on estimated surface energies, were 0.27 J/m² off (root mean square), but the 24 of a metal on a carbide, nitride or boride, mostly measured as liquid drops and then raised by 28% (the median by which the solid metals' calculated surface energies exceed their liquids' measured surface tensions), were 1.3 J/m² too high on average, and their differences hardly beat predicting none (1.15 against 1.26 J/m²). The work functions of 41 faces, nearly all of elements, were 0.31 eV off, and 0.11 eV too low on average. Works between other compounds, and the distance, are unchecked. About a fifth of the library was added after this comparison: most of its magnets, ordered alloys and semimetals, every crystal of over 24 atoms, and those with Pr, Nd or a noble gas.", "properties": {"work of separation": {"bar": "missed, with an error in a change of 1.18 J/m², against a bar of 0.45 and 1.44 for predicting no change", "least_change_taken_as_resolved": "1.45 J/m²"}, "contact potential": {"bar": "missed, with an error in a change of 0.41 eV, against a bar of 0.30 and 0.82 for predicting no change", "least_change_taken_as_resolved": "0.45 eV"}}}, "warnings": ["Nothing tests how far the two crystals would react in time, or whether this interface could be grown. Other faces, endings or oxygen contents can give very different values."], "substrate": {"formula": "Ti2AlN", "space_group": "P6_3/mmc", "lattice_lengths_A": [2.975, 2.975, 13.605], "face": "(0001)", "cells_in_the_ending": 1, "outer_planes_before_relaxing": "Ti, N at 1.2 Å, Ti at 2.3 Å", "on_the_relaxed_bare_face": "each element's outermost atom lies at a depth of 0.0 Å for Ti, 1.1 Å for N and 4.5 Å for Al", "bare_work_function_eV": 4.88}, "film": {"formula": "W5Si3", "space_group": "I4/mcm", "lattice_lengths_A": [9.595, 9.595, 4.925], "face": "(110)", "cells_in_the_ending": 1, "outer_planes_before_relaxing": "W₂Si, W₂ at 1.0 Å, W₂Si₂ at 2.4 Å", "on_the_relaxed_bare_face": "each element's outermost atom lies at a depth of 0.0 Å for Si and 0.3 Å for W", "note": "The lattice lengths are the unstrained crystal's, and the bare levels the strained film's.", "bare_work_function_eV": 4.74}, "fit": "3 cells of W₅Si₃(110) on 13 of Ti₂AlN(0001), with [001] along [1-100], in 99.7 Å² and 200 atoms; the film is strained by +4.6% and −5.0% in the plane and +0.6% along its normal", "values": {"work_of_separation_J_per_m2": 5.38, "shortest_distance_across_A": 2.56, "contact_potential_eV": -0.14}, "standard_errors": {}, "definitions": {"work_of_separation_J_per_m2": "The energy to part the interface into two relaxed slabs, with the film still strained.", "shortest_distance_across_A": "The shortest distance between an atom of the substrate and one of the film.", "contact_potential_eV": "The film's work function less the substrate's, on the bare faces that join."}, "search": ["the learned potential PET-MAD, with D3's dispersion, relaxed 48 placings of 6 pairs of endings, and has a work of separation of 5.84 J/m² for this one", "Ti₂AlN ends, before relaxing and in one cell of its face, in Ti, N at 1.2 Å, Ti at 2.3 Å", "W₅Si₃ ends, before relaxing and in one cell of its face, in W₂Si, W₂ at 1.0 Å, W₂Si₂ at 2.4 Å"], "other_endings": ["in the same DFT with W₅Si₃ ending in Si₂, W₂Si at 1.0 Å, W₂ at 2.0 Å, which ranks 1.03 J/m² behind: contact potential −0.11 eV and work of separation 4.38 J/m², with a bare work function of 4.77 eV for W₅Si₃ and Si–Ti nearest across (its joined cell's furthest atom, of Si, moved 0.34 Å)", "in the same DFT with W₅Si₃ ending in Si, W₂Si at 1.0 Å, W₂ at 2.0 Å (the cut goes through a plane of Si₂, and leaves it partly filled, with Si), which ranks 1.07 J/m² behind: contact potential +0.05 eV and work of separation 4.30 J/m², with a bare work function of 4.93 eV for W₅Si₃ and Si–Ti nearest across (its joined cell's furthest atom, of Si, moved 0.55 Å)"], "bonding": "shortest distance across 2.56 Å (Si–Ti, the film's atom first); contacts within 1.17 times their covalent radii and 0.7 Å of both atoms' shortest: Si–Ti 8.0 per nm² at 2.56–3.07 Å, W–Ti 27.1 per nm² at 2.61–3.38 Å", "structure": {"cell_A": [[0.0, 5.153, 0.0], [-19.338, -2.577, 0.0], [0.0, 0.0, 40.32]], "symbols": "Al Ti N Ti Al Ti N Ti Al Ti N Ti Al Ti N Ti Al Ti N Ti Al Ti N Ti Al Ti N Ti Al Ti N Ti Al Ti N Ti Al Ti N Ti Al Ti N Ti Al Ti N Ti Al Ti N Ti Al Ti N Ti Al Ti N Ti Al Ti N Ti Al Ti N Ti Al Ti N Ti Al Ti N Ti Al Ti N Ti Al Ti N Ti Al Ti N Ti Al Ti N Ti Al Ti N Ti Al Ti N Ti Al Ti N Ti Si Si W W Si W W W W Si Si W W Si W W Si Si W W Si W W W W Si Si W W Si W W Si Si W W Si W W W W Si Si W W Si W W Si Si W W Si W W W W Si Si W W Si W W Si Si W W Si W W W W Si Si W W Si W W Si Si W W Si W W W W Si Si W W Si W W", "substrate_atoms": 104, "positions_from_the_learned_potential_A": [[-17.85, 1.71, 7.18], [-16.36, 0.86, 9.41], [-17.85, 0.0, 10.58], [-17.85, 1.72, 11.74], [-16.36, 0.86, 13.95], [-17.83, 1.72, 16.14], [-17.83, 0.01, 17.25], [-16.35, 0.84, 18.49], [-14.87, 1.71, 7.18], [-13.39, 0.86, 9.41], [-14.88, 0.0, 10.58], [-14.88, 1.72, 11.74], [-13.39, 0.86, 13.95], [-14.86, 1.72, 16.16], [-14.86, -0.01, 17.32], [-13.4, 0.87, 18.49], [-16.36, -0.86, 7.18], [-14.88, -1.72, 9.41], [-16.36, 2.58, 10.58], [-16.36, -0.86, 11.74], [-14.88, -1.72, 13.95], [-16.33, -0.85, 16.16], [-16.34, 2.57, 17.27], [-14.88, -1.73, 18.56], [-11.9, 1.71, 7.18], [-10.41, 0.86, 9.41], [-11.9, 0.0, 10.58], [-11.9, 1.72, 11.74], [-10.41, 0.86, 13.95], [-11.9, 1.72, 16.14], [-11.91, 0.0, 17.27], [-10.46, 0.82, 18.45], [-13.39, -0.86, 7.18], [-11.9, 3.43, 9.41], [-13.39, 2.58, 10.58], [-13.39, -0.86, 11.74], [-11.9, 3.44, 13.95], [-13.4, -0.86, 16.15], [-13.4, 2.59, 17.31], [-11.92, 3.43, 18.4], [-8.92, 1.71, 7.18], [-7.44, 0.86, 9.41], [-8.93, 0.0, 10.58], [-8.93, 1.72, 11.74], [-7.44, 0.86, 13.95], [-8.93, 1.69, 16.17], [-8.95, -0.05, 17.33], [-7.5, 0.78, 18.55], [-10.41, -0.86, 7.18], [-8.93, 3.43, 9.41], [-10.41, 2.58, 10.58], [-10.41, -0.86, 11.74], [-8.93, 3.44, 13.95], [-10.4, -0.88, 16.15], [-10.4, 2.57, 17.31], [-8.89, 3.35, 18.57], [-5.95, 1.71, 7.18], [-4.46, 0.86, 9.41], [-5.95, 0.0, 10.58], [-5.95, 1.72, 11.74], [-4.46, 0.86, 13.95], [-5.97, 1.7, 16.15], [-5.98, -0.01, 17.29], [-4.49, 0.87, 18.43], [-7.44, -0.86, 7.18], [-5.95, 3.43, 9.41], [-7.44, 2.58, 10.58], [-7.44, -0.86, 11.74], [-5.95, 3.44, 13.95], [-7.46, -0.88, 16.17], [-7.45, 2.53, 17.3], [-5.96, 3.39, 18.42], [-2.97, 1.71, 7.18], [-1.49, 0.86, 9.41], [-2.98, 0.0, 10.58], [-2.98, 1.72, 11.74], [-1.49, 0.86, 13.95], [-2.96, 1.74, 16.19], [-2.97, 0.02, 17.34], [-1.51, 0.9, 18.59], [-4.46, 4.29, 7.18], [-2.98, 3.43, 9.41], [-4.46, 2.58, 10.58], [-4.46, 4.29, 11.74], [-2.98, 3.44, 13.95], [-4.46, 4.3, 16.17], [-4.45, 2.59, 17.28], [-2.93, 3.48, 18.58], [-19.34, -0.86, 7.18], [-17.85, -1.72, 9.41], [-0.0, 0.0, 10.58], [-0.0, 1.72, 11.74], [-17.85, -1.72, 13.95], [-0.01, 1.73, 16.18], [-0.0, 0.01, 17.28], [-17.83, -1.73, 18.39], [-1.49, 4.29, 7.18], [-0.0, 3.43, 9.41], [-1.49, 2.58, 10.58], [-1.49, 4.29, 11.74], [-0.0, 3.44, 13.95], [-1.5, 4.31, 16.2], [-1.49, 2.59, 17.35], [-19.29, 0.87, 18.44], [-8.44, 0.79, 33.14], [-8.45, 3.37, 33.14], [-3.91, -0.5, 32.01], [-6.55, -0.5, 32.01], [-5.23, 2.08, 32.1], [-7.47, 2.08, 31.07], [-2.98, 2.08, 31.08], [-5.23, 0.8, 29.65], [-5.23, 3.36, 29.65], [-3.05, 4.65, 29.68], [-7.4, -0.49, 29.68], [-2.95, 2.08, 28.28], [-7.51, 2.08, 28.28], [-5.23, 2.08, 27.4], [-6.53, -0.5, 27.3], [-3.93, -0.49, 27.29], [-8.45, 3.37, 26.26], [-8.45, 0.79, 26.27], [-3.94, 2.1, 25.28], [-6.52, 2.06, 25.26], [-5.23, -0.48, 25.17], [-7.48, -0.52, 24.27], [-2.98, 4.69, 24.27], [-5.16, 3.41, 22.89], [-5.31, 0.79, 22.89], [-3.03, 1.89, 22.95], [-7.45, 2.34, 22.92], [-2.83, -0.33, 21.33], [-7.61, -0.65, 21.26], [-5.21, -0.48, 20.54], [-6.51, 2.05, 20.67], [-3.88, 2.14, 20.69], [-2.0, 3.37, 33.14], [-2.01, 0.79, 33.14], [-16.8, -0.5, 32.01], [-0.1, 2.08, 32.01], [-18.12, 2.08, 32.1], [-1.03, 4.66, 31.07], [-15.88, 2.08, 31.08], [-18.12, 0.8, 29.65], [-18.12, -1.79, 29.65], [-15.95, -0.5, 29.68], [-0.96, 2.09, 29.68], [-15.84, 2.08, 28.28], [-1.06, 4.66, 28.28], [-18.12, 2.08, 27.4], [-0.08, 2.08, 27.3], [-16.82, -0.49, 27.29], [-2.0, 0.79, 26.26], [-2.0, 3.37, 26.27], [-16.82, 2.11, 25.24], [-0.07, 4.69, 25.28], [-18.11, -0.52, 25.16], [-1.03, 2.12, 24.27], [-15.86, -0.48, 24.25], [-18.09, -1.76, 22.86], [-18.13, 0.77, 22.89], [-15.89, 1.83, 22.87], [-0.98, 4.57, 22.96], [-15.69, -0.41, 21.17], [-1.2, 2.26, 21.3], [-18.14, -0.28, 20.51], [-0.19, 4.83, 20.68], [-16.89, 2.3, 20.67], [-14.89, -1.78, 33.14], [-14.9, 0.79, 33.14], [-10.35, 2.08, 32.01], [-12.99, 2.08, 32.01], [-11.67, -0.5, 32.1], [-13.92, -0.49, 31.07], [-9.43, -0.5, 31.08], [-11.67, 3.38, 29.65], [-11.67, 0.79, 29.65], [-9.5, 2.08, 29.68], [-13.85, 2.09, 29.68], [-9.39, -0.49, 28.28], [-13.96, -0.49, 28.28], [-11.67, -0.49, 27.4], [-12.97, 2.08, 27.3], [-10.37, 2.08, 27.29], [-14.9, 0.79, 26.26], [-14.9, -1.78, 26.27], [-10.38, -0.53, 25.26], [-12.97, -0.5, 25.24], [-11.68, 2.04, 25.16], [-13.93, 2.08, 24.25], [-9.42, 2.04, 24.26], [-11.76, 0.75, 22.87], [-11.58, 3.28, 22.87], [-9.45, -0.25, 22.92], [-13.9, -0.81, 22.88], [-9.23, 1.89, 21.21], [-14.09, 2.12, 21.16], [-11.67, 1.9, 20.5], [-12.94, -0.59, 20.64], [-10.3, -0.69, 20.67]], "relaxed_positions_A": [[-17.85, 1.71, 7.18], [-16.36, 0.86, 9.41], [-17.85, 0.0, 10.58], [-17.85, 1.72, 11.74], [-16.36, 0.86, 13.95], [-17.84, 1.71, 16.17], [-17.81, -0.01, 17.3], [-16.32, 0.8, 18.54], [-14.87, 1.71, 7.18], [-13.39, 0.86, 9.41], [-14.88, 0.0, 10.58], [-14.88, 1.72, 11.74], [-13.39, 0.86, 13.95], [-14.87, 1.71, 16.18], [-14.85, -0.02, 17.36], [-13.38, 0.86, 18.52], [-16.36, -0.86, 7.18], [-14.88, -1.72, 9.41], [-16.36, 2.58, 10.58], [-16.36, -0.86, 11.74], [-14.88, -1.72, 13.95], [-16.34, -0.87, 16.18], [-16.33, 2.55, 17.32], [-14.88, -1.76, 18.59], [-11.9, 1.71, 7.18], [-10.41, 0.86, 9.41], [-11.9, 0.0, 10.58], [-11.9, 1.72, 11.74], [-10.41, 0.86, 13.95], [-11.9, 1.73, 16.14], [-11.91, 0.02, 17.29], [-10.45, 0.86, 18.48], [-13.39, -0.86, 7.18], [-11.9, 3.43, 9.41], [-13.39, 2.58, 10.58], [-13.39, -0.86, 11.74], [-11.9, 3.44, 13.95], [-13.4, -0.86, 16.16], [-13.4, 2.58, 17.34], [-11.91, 3.45, 18.42], [-8.92, 1.71, 7.18], [-7.44, 0.86, 9.41], [-8.93, 0.0, 10.58], [-8.93, 1.72, 11.74], [-7.44, 0.86, 13.95], [-8.93, 1.71, 16.18], [-8.95, -0.02, 17.35], [-7.51, 0.81, 18.57], [-10.41, -0.86, 7.18], [-8.93, 3.43, 9.41], [-10.41, 2.58, 10.58], [-10.41, -0.86, 11.74], [-8.93, 3.44, 13.95], [-10.4, -0.86, 16.16], [-10.4, 2.59, 17.33], [-8.93, 3.39, 18.59], [-5.95, 1.71, 7.18], [-4.46, 0.86, 9.41], [-5.95, 0.0, 10.58], [-5.95, 1.72, 11.74], [-4.46, 0.86, 13.95], [-5.97, 1.71, 16.17], [-6.0, 0.0, 17.32], [-4.52, 0.86, 18.47], [-7.44, -0.86, 7.18], [-5.95, 3.43, 9.41], [-7.44, 2.58, 10.58], [-7.44, -0.86, 11.74], [-5.95, 3.44, 13.95], [-7.46, -0.86, 16.18], [-7.47, 2.55, 17.33], [-5.98, 3.4, 18.46], [-2.97, 1.71, 7.18], [-1.49, 0.86, 9.41], [-2.98, 0.0, 10.58], [-2.98, 1.72, 11.74], [-1.49, 0.86, 13.95], [-2.96, 1.73, 16.23], [-2.97, 0.01, 17.41], [-1.51, 0.88, 18.64], [-4.46, 4.29, 7.18], [-2.98, 3.43, 9.41], [-4.46, 2.58, 10.58], [-4.46, 4.29, 11.74], [-2.98, 3.44, 13.95], [-4.46, 4.3, 16.2], [-4.47, 2.58, 17.32], [-2.96, 3.46, 18.64], [-19.34, -0.86, 7.18], [-17.85, -1.72, 9.41], [-0.0, 0.0, 10.58], [-0.0, 1.72, 11.74], [-17.85, -1.72, 13.95], [-0.01, 1.72, 16.2], [0.0, 0.0, 17.33], [-17.81, -1.75, 18.46], [-1.49, 4.29, 7.18], [-0.0, 3.43, 9.41], [-1.49, 2.58, 10.58], [-1.49, 4.29, 11.74], [0.0, 3.44, 13.95], [-1.5, 4.31, 16.24], [-1.49, 2.58, 17.41], [-19.28, 0.85, 18.48], [-8.59, 0.78, 33.19], [-8.59, 3.35, 33.18], [-4.05, -0.52, 32.06], [-6.69, -0.52, 32.06], [-5.37, 2.06, 32.15], [-7.61, 2.07, 31.12], [-3.12, 2.06, 31.12], [-5.37, 0.79, 29.69], [-5.37, 3.35, 29.7], [-3.2, 4.64, 29.73], [-7.54, -0.51, 29.73], [-3.09, 2.07, 28.33], [-7.65, 2.07, 28.33], [-5.37, 2.07, 27.44], [-6.67, -0.51, 27.34], [-4.07, -0.51, 27.34], [-8.59, 3.35, 26.31], [-8.59, 0.78, 26.31], [-4.07, 2.07, 25.3], [-6.68, 2.08, 25.28], [-5.37, -0.49, 25.21], [-7.63, -0.52, 24.28], [-3.11, 4.66, 24.3], [-5.43, 3.39, 22.93], [-5.32, 0.77, 22.93], [-3.19, 2.27, 22.98], [-7.58, 1.86, 22.93], [-2.96, -0.4, 21.41], [-7.75, -0.58, 21.28], [-5.32, -0.47, 20.57], [-6.63, 2.11, 20.7], [-3.99, 2.08, 20.72], [-2.14, 3.35, 33.19], [-2.15, 0.78, 33.18], [-16.94, -0.52, 32.06], [-0.24, 2.06, 32.06], [-18.26, 2.06, 32.15], [-1.17, 4.64, 31.12], [-16.02, 2.06, 31.12], [-18.26, 0.79, 29.69], [-18.26, -1.81, 29.7], [-16.09, -0.52, 29.73], [-1.1, 2.07, 29.73], [-15.98, 2.07, 28.33], [-1.21, 4.64, 28.33], [-18.26, 2.07, 27.44], [-0.22, 2.06, 27.34], [-16.96, -0.51, 27.34], [-2.15, 0.78, 26.31], [-2.15, 3.35, 26.31], [-16.95, 2.06, 25.28], [-0.22, 4.66, 25.31], [-18.26, -0.47, 25.21], [-1.18, 2.1, 24.29], [-16.0, -0.53, 24.27], [-18.25, -1.72, 22.92], [-18.27, 0.81, 22.93], [-16.06, 2.12, 22.93], [-1.1, 4.78, 23.0], [-15.87, -0.59, 21.24], [-1.33, 2.17, 21.37], [-18.28, -0.36, 20.58], [-0.33, 4.7, 20.73], [-17.02, 2.13, 20.7], [-15.03, -1.8, 33.19], [-15.04, 0.78, 33.18], [-10.49, 2.06, 32.06], [-13.14, 2.06, 32.06], [-11.81, -0.52, 32.15], [-14.06, -0.51, 31.12], [-9.57, -0.51, 31.12], [-11.81, 3.36, 29.69], [-11.82, 0.77, 29.7], [-9.64, 2.06, 29.73], [-13.99, 2.07, 29.73], [-9.53, -0.51, 28.33], [-14.1, -0.51, 28.33], [-11.82, -0.51, 27.44], [-13.12, 2.06, 27.34], [-10.52, 2.07, 27.34], [-15.04, 0.78, 26.31], [-15.04, -1.8, 26.31], [-10.51, -0.51, 25.28], [-13.12, -0.54, 25.26], [-11.82, 2.01, 25.2], [-14.07, 2.04, 24.27], [-9.56, 2.06, 24.28], [-11.76, 0.75, 22.89], [-11.86, 3.27, 22.9], [-9.61, -0.72, 22.94], [-14.03, -0.34, 22.91], [-9.39, 1.96, 21.25], [-14.24, 1.97, 21.26], [-11.82, 1.89, 20.52], [-13.12, -0.68, 20.69], [-10.47, -0.63, 20.68]], "largest_force_eV_per_A": 0.075}, "run_times": ["structure search with the learned potential PET-MAD and D3 (200 atoms): 502 s on 16 vCPUs (AMD EPYC).", "r²SCAN+rVV10 relaxation of a slab in our DFT code, 7 runs (96 to 200 atoms): 91 to 2,700 s each on 16 vCPUs (Intel Xeon).", "r²SCAN+rVV10 single point of a slab in our DFT code, 3 runs (200 atoms): 232 to 455 s each on 60 vCPUs (Intel Xeon).", "r²SCAN+rVV10 single point of a slab in our DFT code, 4 runs (96 to 104 atoms): 45 to 138 s each on 16 vCPUs (AMD EPYC, Intel Xeon)."]}